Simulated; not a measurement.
{"formula": "PdAg", "space_group": "I4_1/amd", "property": "Bader charges", "method": {"name": "r²SCAN, with Bader's analysis of the density", "program": "our DFT code", "known_error": "In our tests on over 100 crystals, our DFT code's and VASP's mean charges of an element differed by 0.01 e in the median, and by about 0.3 e at most, in perchlorates, where our DFT code's match a calculation with all the electrons."}, "notes": ["A Bader charge is not an oxidation state: in a salt it's usually smaller, and in an alloy it also counts how the atoms share the space.", "Our own script averages the atoms' charges, and gives any maximum of the density on a bond between two like atoms of a non-metal or metalloid to those atoms.", "Electrons between the atoms, as in an electride, count as an atom's unless the density has a maximum there."], "values": {"mean_charges_e": {"Pd": -0.12, "Ag": 0.12}, "mean_basin_volumes_Å3": {"Pd": 16.4, "Ag": 15.6}}, "structure": {"origin_choice": 2, "cell": {"a": 4.005, "c": 7.981}, "sites": [["Pd", "4a", 0, 0.75, 0.125], ["Ag", "4b", 0, 0.25, 0.375]], "relaxed_in": "r²SCAN", "starting_structure": "a calculated one from the Alexandria database"}, "ground_state": {"method": "r²SCAN", "program": "our DFT code", "energy_above_hull_meV_per_atom": 0, "magnetic_order": "none"}, "run_times": {"this_property": ["Our DFT code, r²SCAN single point with Bader charges (4 atoms, 3,456 k-points): 30 s on 4 vCPUs (Intel Xeon)."]}}